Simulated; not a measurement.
{"property": "hyperfine couplings of a paramagnetic defect, as ESR and ENDOR would see them", "host": "α-quartz SiO₂", "formula": "SiO2", "defect": "As on a site of Si next to N on a site of O", "symbol": "As_Si–N_O", "charge": 1, "spin_S": "1/2", "method": "Every coupling is calculated by DFT, and not measured, in the plane-wave PAW program VASP 6.6.1 (a patched build), with the tensors as in Szász, Hornos, Marsman and Gali (Phys. Rev. B 88, 075202). Each is under its method's name: the screened hybrid HSE06; DD-PBE0, an unscreened hybrid with a share of 1/ε∞ = 0.417 of exact exchange (with ε∞ from r²SCAN in our DFT code); the meta-GGA r²SCAN; or the GGA PBEsol. With less exact exchange a trapped carrier tends to spread further. The cell has 144 sites, on r²SCAN's lattice from our DFT code, with the Γ point alone, a cutoff of 400 eV and the PAW files As_GW, N, O and Si_GW. The starting structure and the spin came from an earlier search over sites, shapes and spins, in r²SCAN and HSE06 in our DFT code. HSE06 relaxed it at that spin, aiming at forces under 0.05 eV/Å. Each method was then made self-consistent at that one structure and spin, from HSE06's orbitals. The contact term includes VASP's perturbative term for the core's polarisation at N and O, which VASP finds with a GGA's potential in every method. It leaves out the frozen core's polarisation at As and Si. The calculation is scalar-relativistic, with no spin–orbit coupling, and so has no g shift and no orbital term. It has no vibrations either. Nuclear spins, moments and abundances are from EasySpin's table, after Stone (IAEA INDC(NDS)-0658 and 0650).", "lab_check": "For nuclei other than transition-metal guests' own, the method passed its check against 73 measured couplings of 45 centres: HSE06's median error in a coupling's size was 7%, with 65 within 30%. DD-PBE0's was 7%, r²SCAN's 10% and PBEsol's 19%. HSE06's median error in 16 measured quadrupole couplings' sizes was 8%, and 58 of 71 centres had the point group of their source's model. Signs weren't checked, and many of the measured values were read from abstracts or from others' tables. Another 8 measured centres have no finished calculation.", "known_error": "In tests in HSE06 on a few centres, the largest coupling of the atom with the most spin changed by up to 7% in a cell twice as large (5 centres, in SiC, AlN, Si₃N₄ and HfO₂), by up to 3% with a higher cutoff and finer grids (9 centres), and by under 1% when relaxed further (10). In the first two of those tests, weaker couplings changed by up to 11% and 6%. All of those were at the Γ point. For five more centres in smaller cells of InGaZnO₄, In₂O₃ and ZnO, three of them at a mean-value point, the higher cutoff and finer grids changed none by over 4%. In narrower gaps the spin reaches further, and the errors are larger: for Se⁺ in Si, in PBEsol, 512 sites on a mesh changed the nearest Si's coupling by about 20%, and a weaker one by over a factor of two. Each PAW file was tested on a few small radicals or free ions, against all-electron X2C in PySCF in the same functional, with the coupling's operator by our own code. Each isotope below has VASP's error in a for the worst test with s-like spin, and for the worst with pure p or d spin, whose a comes from polarisation alone, where there was such a test. Those errors are percentages of the all-electron HSE06 value, and a positive one lies on the side away from zero. With p or d spin, much of r²SCAN's and PBEsol's difference from HSE06 in a is this error in the core's treatment, so b and the atoms' spins compare the functionals more fairly. The field gradients weren't tested in that way. Quadrupole couplings of B, Zn, Ga, Ge and In may be somewhat off. Searching 61 defects again, with three times the random moves, found a lower state at 7 of their 183 stable charges (4%).", "definitions": "Couplings are for H = S·A·I, with the state's whole spin S, and include the sign of the isotope's magnetic moment. The isotropic part a is the contact term. The axial part b is half of the dipolar principal value of largest size, so an axial tensor has a + 2b along its axis and a − b across it. At g = 2, 28.0 MHz splits a line by 1 mT. Vzz is the electric field gradient's principal value of largest size, and η is |Vxx − Vyy|/|Vzz|. In the methods other than HSE06, b and Vzz are from the principal values whose axes lie nearest to HSE06's. An atom's spin is the net spin, in electrons, of all the space that is nearer to it than to any other atom, so a vacancy's is shared among its neighbours. The parts by angular momentum are those within its PAW sphere, which misses much of a diffuse orbital and can take in some of a neighbour's. Places are in Å from the defect's middle. They and the axes are in the Cartesian frame of the primitive cell below. A small v is a vacancy.", "structure_in_HSE06": {"in_words": "One As lies on a 4-fold site of Si, with 3 O at 1.68 Å and 1 N at 1.76 Å. One N lies on a 2-fold site of O, with 1 As at 1.76 Å and 1 Si at 1.76 Å. Those two atoms are 1.76 Å apart.", "atoms_as_element_x_y_z_spin": ["As 0.06 0.60 0.65 0.00", "N -0.06 -0.60 -0.65 0.89", "O -0.44 2.07 0.04 0.02", "O 1.58 0.92 1.29 0.00", "O -0.92 0.04 1.90 0.02", "Si 1.11 -1.79 -1.20 0.00"]}, "spin_on_all_atoms_by_element": {"HSE06": {"As": 0.0, "N": 0.89, "O": 0.11, "Si": 0.0}, "DD-PBE0": {"As": 0.0, "N": 0.91, "O": 0.08, "Si": 0.0}, "r²SCAN": {"As": 0.0, "N": 0.86, "O": 0.14, "Si": -0.01}, "PBEsol": {"As": 0.0, "N": 0.78, "O": 0.22, "Si": 0.0}}, "isotopes": {"⁷⁵As": {"I": "3/2", "γ/2π_MHz/T": 7.315, "Q_barn": 0.314, "natural_abundance_percent": 100.0, "tests_on_radicals": {"with s-like spin": {"all_electron_a_in_HSE06_MHz": 1127, "VASP's_error_percent": {"HSE06": 2, "r²SCAN": -3, "PBEsol": 3}}, "with pure p spin": {"all_electron_a_in_HSE06_MHz": -25.0, "VASP's_error_percent": {"HSE06": 43, "r²SCAN": 218, "PBEsol": -30}}, "VASP's_error_in_b_in_HSE06_percent": 1}}, "¹⁴N": {"I": "1", "γ/2π_MHz/T": 3.078, "Q_barn": 0.02044, "natural_abundance_percent": 99.632, "tests_on_radicals": {"with s-like spin": {"all_electron_a_in_HSE06_MHz": 127, "VASP's_error_percent": {"HSE06": 2, "r²SCAN": 13, "PBEsol": 5}}, "with pure p spin": {"all_electron_a_in_HSE06_MHz": 26.2, "VASP's_error_percent": {"HSE06": 6, "r²SCAN": 67, "PBEsol": 22}}, "VASP's_error_in_b_in_HSE06_percent": 3}}, "²⁹Si": {"I": "1/2", "γ/2π_MHz/T": -8.465, "natural_abundance_percent": 4.6832, "tests_on_radicals": {"with s-like spin": {"all_electron_a_in_HSE06_MHz": -416, "VASP's_error_percent": {"HSE06": 1, "r²SCAN": -5, "PBEsol": 2}}, "with pure p spin": {"all_electron_a_in_HSE06_MHz": -145, "VASP's_error_percent": {"HSE06": 3, "r²SCAN": -15, "PBEsol": 8}}, "VASP's_error_in_b_in_HSE06_percent": -1}}, "¹⁷O": {"I": "5/2", "γ/2π_MHz/T": -5.774, "Q_barn": -0.0256, "natural_abundance_percent": 0.038, "tests_on_radicals": {"with s-like spin": {"all_electron_a_in_HSE06_MHz": -275, "VASP's_error_percent": {"HSE06": 3, "r²SCAN": 15, "PBEsol": 6}}, "with pure p spin": {"all_electron_a_in_HSE06_MHz": -58.8, "VASP's_error_percent": {"HSE06": 5, "r²SCAN": 69, "PBEsol": 19}}, "VASP's_error_in_b_in_HSE06_percent": 2}}}, "about_the_shells": "No symmetry was imposed on the runs. The approximate point group has those of the crystal's operations that keep the nearby atoms within 0.07 Å (0.2 Å in a flexible network, if its bonds match), and the main spins and their couplings within 15%, in HSE06 or on a mesh if one was run. Spins and tensors are averaged over it, since the supercell and its k-point often have less symmetry than the defect. Where they split like nuclei by more than that, the group found is too low. A shell is the nuclei of one element that lie about as far from the defect's middle and whose principal values match within about 5% of the largest, by symmetry or by chance. Its values are their mean, and its place, neighbours and axis are those of one of them. Only the defect's own atoms, those with the most spin and the most strongly coupled are given, and none that lies nearly as close to the defect's image in the next cell. The values are for one frozen structure, whose spin can be gathered on fewer atoms than ESR finds. A real centre that hops or tunnels between like distortions shows their average, and one on another of the host's sites may differ.", "approximate_point_group": "C1", "shells": [{"nucleus": "⁷⁵As", "count": 1, "role": "the defect's own", "place_Å": "0.06 0.60 0.65", "from_the_nearest_atom_with_the_most_spin_Å": 1.76, "neighbours": "3 O at 1.68 Å and 1 N at 1.76 Å", "spin_on_each_atom": {"HSE06": 0.004, "DD-PBE0": 0.003, "r²SCAN": 0.001, "PBEsol": 0.003}, "spin_in_its_sphere_in_HSE06": {"s": -0.006, "p": -0.011, "d": 0.009}, "isotropic_a_MHz": {"HSE06": -123, "DD-PBE0": -136, "r²SCAN": -102, "PBEsol": -115}, "axial_b_MHz": {"HSE06": -3.68, "DD-PBE0": -4.54, "r²SCAN": -3.69, "PBEsol": -2.78}, "principal_values_in_HSE06_MHz": [-130, -122, -116], "quadrupole_coupling_eQVzz/h_MHz": {"HSE06": -49.4, "DD-PBE0": -51.8, "r²SCAN": -49.0, "PBEsol": -47.8}, "η_in_HSE06": 0.53}, {"nucleus": "¹⁴N", "count": 1, "role": "the defect's own and the one with the most spin in HSE06", "place_Å": "-0.06 -0.60 -0.65", "neighbours": "1 As at 1.76 Å and 1 Si at 1.76 Å", "spin_on_each_atom": {"HSE06": 0.886, "DD-PBE0": 0.914, "r²SCAN": 0.86, "PBEsol": 0.78}, "spin_in_its_sphere_in_HSE06": {"s": 0.02, "p": 0.561}, "isotropic_a_MHz": {"HSE06": 26.1, "DD-PBE0": 30.9, "r²SCAN": 51.6, "PBEsol": 17.3}, "core's_part_of_a_in_HSE06_MHz": -40.9, "axial_b_MHz": {"HSE06": 41.1, "DD-PBE0": 41.9, "r²SCAN": 40.6, "PBEsol": 35.9}, "principal_values_in_HSE06_MHz": [108, -15.4, -14.6], "axis_of_b_in_HSE06": "0.41 0.65 -0.64", "quadrupole_coupling_eQVzz/h_MHz": {"HSE06": -5.36, "DD-PBE0": -5.48, "r²SCAN": -5.19, "PBEsol": -4.77}, "η_in_HSE06": 0.61}, {"nucleus": "²⁹Si", "count": 1, "place_Å": "1.11 -1.79 -1.20", "from_the_nearest_atom_with_the_most_spin_Å": 1.76, "neighbours": "3 O at 1.59 to 1.60 Å and 1 N at 1.76 Å", "spin_on_each_atom": {"HSE06": -0.001, "DD-PBE0": -0.001, "r²SCAN": -0.005, "PBEsol": -0.002}, "spin_in_its_sphere_in_HSE06": {"s": -0.004, "p": -0.008, "d": 0.002}, "isotropic_a_MHz": {"HSE06": 31.3, "DD-PBE0": 34.0, "r²SCAN": 33.0, "PBEsol": 27.7}, "axial_b_MHz": {"HSE06": -0.27, "DD-PBE0": -0.15, "r²SCAN": -0.17, "PBEsol": -0.36}, "principal_values_in_HSE06_MHz": [31.7, 31.4, 30.8], "axis_of_b_in_HSE06": "0.90 -0.40 -0.18"}, {"nucleus": "¹⁷O", "count": 1, "place_Å": "-0.92 0.04 1.90", "from_the_nearest_atom_with_the_most_spin_Å": 2.75, "neighbours": "1 Si at 1.67 Å and 1 As at 1.68 Å", "spin_on_each_atom": {"HSE06": 0.024, "DD-PBE0": 0.02, "r²SCAN": 0.029, "PBEsol": 0.037}, "spin_in_its_sphere_in_HSE06": {"s": 0.001, "p": 0.021}, "isotropic_a_MHz": {"HSE06": -9.64, "DD-PBE0": -10.3, "r²SCAN": -10.9, "PBEsol": -7.59}, "core's_part_of_a_in_HSE06_MHz": 3.52, "axial_b_MHz": {"HSE06": -4.99, "DD-PBE0": -4.3, "r²SCAN": -5.87, "PBEsol": -6.79}, "principal_values_in_HSE06_MHz": [-19.6, -4.82, -4.47], "axis_of_b_in_HSE06": "-0.16 0.47 0.87", "quadrupole_coupling_eQVzz/h_MHz": {"HSE06": -8.78, "DD-PBE0": -9.0, "r²SCAN": -8.45, "PBEsol": -8.13}, "η_in_HSE06": 0.3}, {"nucleus": "¹⁷O", "count": 1, "place_Å": "1.99 -1.04 -2.30", "from_the_nearest_atom_with_the_most_spin_Å": 2.67, "neighbours": "2 Si at 1.60 to 1.62 Å", "spin_on_each_atom": {"HSE06": 0.041, "DD-PBE0": 0.032, "r²SCAN": 0.051, "PBEsol": 0.069}, "spin_in_its_sphere_in_HSE06": {"s": 0.001, "p": 0.037}, "isotropic_a_MHz": {"HSE06": -2.57, "DD-PBE0": -4.02, "r²SCAN": -4.61, "PBEsol": -0.38}, "core's_part_of_a_in_HSE06_MHz": 6.31, "axial_b_MHz": {"HSE06": -7.82, "DD-PBE0": -6.33, "r²SCAN": -9.51, "PBEsol": -11.7}, "principal_values_in_HSE06_MHz": [-18.2, 5.28, 5.22], "axis_of_b_in_HSE06": "0.73 -0.52 -0.44", "quadrupole_coupling_eQVzz/h_MHz": {"HSE06": -5.32, "DD-PBE0": -5.49, "r²SCAN": -4.99, "PBEsol": -4.81}, "η_in_HSE06": 0.38}, {"nucleus": "¹⁷O", "count": 1, "place_Å": "-0.44 2.07 0.04", "from_the_nearest_atom_with_the_most_spin_Å": 2.78, "neighbours": "1 Si at 1.67 Å and 1 As at 1.68 Å", "spin_on_each_atom": {"HSE06": 0.017, "DD-PBE0": 0.014, "r²SCAN": 0.021, "PBEsol": 0.027}, "spin_in_its_sphere_in_HSE06": {"p": 0.016}, "isotropic_a_MHz": {"HSE06": -1.24, "DD-PBE0": -1.91, "r²SCAN": -1.93, "PBEsol": -0.14}, "core's_part_of_a_in_HSE06_MHz": 2.69, "axial_b_MHz": {"HSE06": -3.88, "DD-PBE0": -3.35, "r²SCAN": -4.61, "PBEsol": -5.23}, "principal_values_in_HSE06_MHz": [-9.0, 2.9, 2.39], "axis_of_b_in_HSE06": "-0.48 0.70 0.52", "quadrupole_coupling_eQVzz/h_MHz": {"HSE06": -8.85, "DD-PBE0": -9.05, "r²SCAN": -8.54, "PBEsol": -8.32}, "η_in_HSE06": 0.21}, {"nucleus": "¹⁷O", "count": 1, "place_Å": "0.20 -2.94 -1.82", "from_the_nearest_atom_with_the_most_spin_Å": 2.63, "neighbours": "2 Si at 1.59 to 1.62 Å", "spin_on_each_atom": {"HSE06": 0.006, "DD-PBE0": 0.004, "r²SCAN": 0.007, "PBEsol": 0.012}, "spin_in_its_sphere_in_HSE06": {"p": 0.005}, "isotropic_a_MHz": {"HSE06": -2.02, "DD-PBE0": -1.6, "r²SCAN": -2.18, "PBEsol": -2.57}, "core's_part_of_a_in_HSE06_MHz": 0.79, "axial_b_MHz": {"HSE06": -1.36, "DD-PBE0": -1.12, "r²SCAN": -1.7, "PBEsol": -2.2}, "principal_values_in_HSE06_MHz": [-4.74, -0.92, -0.41], "axis_of_b_in_HSE06": "-0.52 0.32 0.79", "quadrupole_coupling_eQVzz/h_MHz": {"HSE06": -5.33, "DD-PBE0": -5.44, "r²SCAN": -5.05, "PBEsol": -4.98}, "η_in_HSE06": 0.28}, {"nucleus": "¹⁷O", "count": 1, "place_Å": "1.99 -2.31 0.04", "from_the_nearest_atom_with_the_most_spin_Å": 2.76, "neighbours": "2 Si at 1.60 to 1.63 Å", "spin_on_each_atom": {"HSE06": 0.01, "DD-PBE0": 0.007, "r²SCAN": 0.014, "PBEsol": 0.022}, "spin_in_its_sphere_in_HSE06": {"p": 0.009}, "isotropic_a_MHz": {"HSE06": -0.37, "DD-PBE0": -0.34, "r²SCAN": -0.91, "PBEsol": 0.08}, "core's_part_of_a_in_HSE06_MHz": 1.59, "axial_b_MHz": {"HSE06": -2.14, "DD-PBE0": -1.68, "r²SCAN": -2.87, "PBEsol": -3.93}, "principal_values_in_HSE06_MHz": [-4.66, 1.98, 1.57], "axis_of_b_in_HSE06": "0.94 -0.16 -0.31", "quadrupole_coupling_eQVzz/h_MHz": {"HSE06": -5.21, "DD-PBE0": -5.33, "r²SCAN": -4.91, "PBEsol": -4.8}, "η_in_HSE06": 0.2}], "agreement_between_methods": {"about": "Each is against HSE06. The overlap is 1 − Σ|s − s′|/Σ(|s| + |s′|) over all atoms, and is 1 where their spins are the same. The counts and the mean are over the shells above that have a principal value of 5 MHz or more in HSE06, and the mean is of the changes' sizes, in the principal value whose axis lies nearest to that of HSE06's largest.", "DD-PBE0": {"overlap_of_the_atoms'_spins": 0.97, "shells_with_the_same_sign_of_a": "6 of 6", "same_strongest_shell": true, "mean_change_in_the_largest_principal_value_percent": 7}, "r²SCAN": {"overlap_of_the_atoms'_spins": 0.97, "shells_with_the_same_sign_of_a": "6 of 6", "same_strongest_shell": false, "mean_change_in_the_largest_principal_value_percent": 19}, "PBEsol": {"overlap_of_the_atoms'_spins": 0.89, "shells_with_the_same_sign_of_a": "6 of 6", "same_strongest_shell": true, "mean_change_in_the_largest_principal_value_percent": 15}}, "host_crystal": {"space_group": "P3_221", "primitive_cell_Å": ["4.9192 0.0000 0.0000", "-2.4596 4.2602 0.0000", "0.0000 0.0000 5.4160"], "supercell_matrix": [[-2, 1, 0], [-2, -3, 0], [2, 1, 2]], "nearest_image_Å": 13}, "run_times": ["a rough start in PBEsol or PBEsol+U, an HSE06 relaxation, and the couplings in HSE06 and then in the three other methods, in VASP (144 atoms): 4,557 s on 16 vCPUs (AMD EPYC)."]}